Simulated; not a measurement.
{"material": "amorphous Sr₀.₇Si₀.₃O₁.₃ on 4H-SiC", "family": "amorphous insulators on GaN and silicon carbide", "design": {"channel": "4H-SiC", "host": "Sr", "guest": "Si", "share": 0.3, "nitrogen": 0}, "what": "one periodic stack of amorphous Sr₀.₇Si₀.₃O₁.₃ and 4H-SiC(0001), with two interfaces", "formula": "Sr30C120H24O68Si133", "method": "Quenched from the melt with the learned potential PET-MAD, and partly relaxed in r²SCAN with the channel's inner planes held. The barriers use this stack's line-up, HSE06 edges for the channel, and dielectric-dependent PBE0 edges for the vibrating glass. The channel is two mirrored halves, whose backs are capped with hydrogen and face each other across a gap.", "check_against_measurements": {"summary": "Barriers for holes were compared with 18 photoemission values from three groups, mostly of simple oxides on GaN. A change of insulator within one group's values was 0.63 eV off, against 1.03 eV for predicting no change, but among the metal oxides alone it was hardly better than predicting no change. Barriers for electrons failed the same check (1.6 eV off, no better than no change), and oxynitrides, the interface's own dipole and the other properties are unchecked.", "properties": {"barrier for holes": {"bar": "missed, with an error in a change of 0.63 eV, where 0.5 was allowed and predicting no change gives 1.03", "least_change_taken_as_resolved": "0.65 eV"}}, "failed": {"barrier for electrons": "an error in a change of 1.63 eV, against a bar of 0.50 and 1.60 for predicting no change"}}, "known_limit": "Against 12 measured cases on GaN and SiC, ten of this method's conduction edges were within about 0.8 eV, as often high as low. MgO's was about 3 eV too low, and that of an oxide of Al and Ti 1.5 eV too high. So a change in the barrier for electrons between insulators was no better than predicting none.", "caveats": ["By our own rule, a cell is partly crystallised if its cations' strongest Bragg peak is over half a perfect crystal's. Glassy ones have 0.15 to 0.4 of it, and some lie between.", "The hybrid's gaps of these glasses can miss those of real films by about 2 eV either way. Silica's is 9.9 eV against a measured 8.9 (Afanas'ev and Stesmans, 2000), and MgO's barriers on GaN are 2.3 eV for holes and 0.1 for electrons, against a measured 1.2 and 2.8 (Supardan and colleagues, 2019)."], "quench_ps": 13.8, "partly_crystallised": false, "strongest_bragg_peak_of_the_cations": 0.234, "barriers_ev": {"electrons": 0.242, "holes": 2.384}, "r2scan_gap_at_one_k_point_ev": 1.479, "largest_force_left_ev_angstrom": 0.114, "structure_from_learned_potential": {"lattice_angstrom": [[9.228, 5.328, 0.0], [-9.228, 5.328, 0.0], [0.0, 0.0, 48.375]], "sites_fractional": [["Si", 0.0054, 0.4995, 0.5684], ["Si", 0.1674, 0.8322, 0.5698], ["Si", 0.0008, 0.0003, 0.5652], ["Si", 0.1646, 0.3299, 0.5633], ["Si", 0.3363, 0.6681, 0.5681], ["Si", 0.3309, 0.1644, 0.5681], ["Si", 0.4928, 0.493, 0.568], ["Si", 0.6648, 0.8332, 0.5576], ["Si", 0.5027, 0.0039, 0.5682], ["Si", 0.6699, 0.3354, 0.5697], ["Si", 0.833, 0.6681, 0.5681], ["Si", 0.8333, 0.1694, 0.5641], ["C", 0.1696, 0.6681, 0.5547], ["C", 0.3332, 0.9984, 0.5549], ["C", 0.166, 0.164, 0.5522], ["C", 0.3318, 0.4995, 0.5536], ["C", 0.499, 0.8353, 0.5531], ["C", 0.5009, 0.3319, 0.5547], ["C", 0.663, 0.6636, 0.5539], ["C", 0.8337, 0.0007, 0.5524], ["C", 0.6674, 0.1691, 0.5539], ["C", 0.8361, 0.5017, 0.5552], ["C", 0.0006, 0.8336, 0.5546], ["C", 0.9994, 0.3331, 0.5521], ["Si", 0.1669, 0.667, 0.5155], ["Si", 0.3331, 0.9996, 0.5155], ["Si", 0.1673, 0.1658, 0.5139], ["Si", 0.3329, 0.4999, 0.5146], ["Si", 0.4984, 0.8336, 0.5137], ["Si", 0.5002, 0.3327, 0.5155], ["Si", 0.6659, 0.6647, 0.514], ["Si", 0.8341, 0.0008, 0.5131], ["Si", 0.6662, 0.168, 0.5148], ["Si", 0.834, 0.5002, 0.5156], ["Si", 0.0012, 0.8332, 0.5151], ["Si", 0.9997, 0.3343, 0.5138], ["C", 0.1667, 0.5, 0.5016], ["C", 0.3333, 0.8333, 0.5016], ["C", 0.1667, 1.0, 0.5016], ["C", 0.3333, 0.3333, 0.5016], ["C", 0.5, 0.6667, 0.5016], ["C", 0.5, 0.1667, 0.5016], ["C", 0.6667, 0.5, 0.5016], ["C", 0.8333, 0.8333, 0.5016], ["C", 0.6667, 1.0, 0.5016], ["C", 0.8333, 0.3333, 0.5016], ["C", 0.0, 0.6667, 0.5016], ["C", 0.0, 0.1667, 0.5016], ["Si", 0.1667, 0.5, 0.4624], ["Si", 0.3333, 0.8333, 0.4624], ["Si", 0.1667, 1.0, 0.4624], ["Si", 0.3333, 0.3333, 0.4624], ["Si", 0.5, 0.6667, 0.4624], ["Si", 0.5, 0.1667, 0.4624], ["Si", 0.6667, 0.5, 0.4624], ["Si", 0.8333, 0.8333, 0.4624], ["Si", 0.6667, 1.0, 0.4624], ["Si", 0.8333, 0.3333, 0.4624], ["Si", 0.0, 0.6667, 0.4624], ["Si", 0.0, 0.1667, 0.4624], ["C", 0.1667, 0.6667, 0.4494], ["C", 0.3333, 0.0, 0.4494], ["C", 0.1667, 0.1667, 0.4494], ["C", 0.3333, 0.5, 0.4494], ["C", 0.5, 0.8333, 0.4494], ["C", 0.5, 0.3333, 0.4494], ["C", 0.6667, 0.6667, 0.4494], ["C", 0.8333, 0.0, 0.4494], ["C", 0.6667, 0.1667, 0.4494], ["C", 0.8333, 0.5, 0.4494], ["C", 0.0, 0.8333, 0.4494], ["C", 0.0, 0.3333, 0.4494], ["Si", 0.1667, 0.6667, 0.4103], ["Si", 0.3333, 0.0, 0.4103], ["Si", 0.1667, 0.1667, 0.4103], ["Si", 0.3333, 0.5, 0.4103], ["Si", 0.5, 0.8333, 0.4103], ["Si", 0.5, 0.3333, 0.4103], ["Si", 0.6667, 0.6667, 0.4103], ["Si", 0.8333, 0.0, 0.4103], ["Si", 0.6667, 0.1667, 0.4103], ["Si", 0.8333, 0.5, 0.4103], ["Si", 0.0, 0.8333, 0.4103], ["Si", 0.0, 0.3333, 0.4103], ["C", 1.0, 0.5, 0.3975], ["C", 0.1667, 0.8333, 0.3975], ["C", 0.0, 0.0, 0.3975], ["C", 0.1667, 0.3333, 0.3975], ["C", 0.3333, 0.6667, 0.3975], ["C", 0.3333, 0.1667, 0.3975], ["C", 0.5, 0.5, 0.3975], ["C", 0.6667, 0.8333, 0.3975], ["C", 0.5, 1.0, 0.3975], ["C", 0.6667, 0.3333, 0.3975], ["C", 0.8333, 0.6667, 0.3975], ["C", 0.8333, 0.1667, 0.3975], ["Si", 1.0, 0.5, 0.3583], ["Si", 0.1667, 0.8333, 0.3583], ["Si", 0.0, 0.0, 0.3583], ["Si", 0.1667, 0.3333, 0.3583], ["Si", 0.3333, 0.6667, 0.3583], ["Si", 0.3333, 0.1667, 0.3583], ["Si", 0.5, 0.5, 0.3583], ["Si", 0.6667, 0.8333, 0.3583], ["Si", 0.5, 1.0, 0.3583], ["Si", 0.6667, 0.3333, 0.3583], ["Si", 0.8333, 0.6667, 0.3583], ["Si", 0.8333, 0.1667, 0.3583], ["C", 0.1667, 0.6667, 0.3453], ["C", 0.3333, 0.0, 0.3453], ["C", 0.1667, 0.1667, 0.3453], ["C", 0.3333, 0.5, 0.3453], ["C", 0.5, 0.8333, 0.3453], ["C", 0.5, 0.3333, 0.3453], ["C", 0.6667, 0.6667, 0.3453], ["C", 0.8333, 0.0, 0.3453], ["C", 0.6667, 0.1667, 0.3453], ["C", 0.8333, 0.5, 0.3453], ["C", 0.0, 0.8333, 0.3453], ["C", 0.0, 0.3333, 0.3453], ["H", 0.1667, 0.6667, 0.3231], ["H", 0.3333, 0.0, 0.3231], ["H", 0.1667, 0.1667, 0.3231], ["H", 0.3333, 0.5, 0.3231], ["H", 0.5, 0.8333, 0.3231], ["H", 0.5, 0.3333, 0.3231], ["H", 0.6667, 0.6667, 0.3231], ["H", 0.8333, 0.0, 0.3231], ["H", 0.6667, 0.1667, 0.3231], ["H", 0.8333, 0.5, 0.3231], ["H", 0.0, 0.8333, 0.3231], ["H", 0.0, 0.3333, 0.3231], ["Si", 0.0026, 0.5027, 0.0013], ["Si", 0.1651, 0.8337, 0.0016], ["Si", 0.002, 0.0043, 0.9967], ["Si", 0.1722, 0.3402, 0.9989], ["Si", 0.3338, 0.6784, 1.0], ["Si", 0.336, 0.1679, 0.9962], ["Si", 0.4997, 0.5032, 0.9987], ["Si", 0.6653, 0.8386, 0.9978], ["Si", 0.5042, 0.0047, 0.0022], ["Si", 0.6669, 0.3384, 0.0026], ["Si", 0.8371, 0.6696, 0.9999], ["Si", 0.8337, 0.1726, 0.0009], ["C", 0.165, 0.6688, 0.0144], ["C", 0.3337, 0.0012, 0.0122], ["C", 0.1694, 0.1692, 0.011], ["C", 0.3359, 0.5082, 0.0125], ["C", 0.504, 0.8387, 0.0135], ["C", 0.4983, 0.3353, 0.0126], ["C", 0.6698, 0.6721, 0.011], ["C", 0.8341, 0.0038, 0.0112], ["C", 0.6688, 0.1718, 0.0148], ["C", 0.8353, 0.5039, 0.0136], ["C", 0.9998, 0.8379, 0.0127], ["C", 0.0018, 0.336, 0.0128], ["Si", 0.1665, 0.6668, 0.0527], ["Si", 0.3331, 0.0005, 0.0518], ["Si", 0.1675, 0.167, 0.0507], ["Si", 0.3338, 0.5012, 0.0515], ["Si", 0.5011, 0.8338, 0.0522], ["Si", 0.4984, 0.3332, 0.0517], ["Si", 0.6672, 0.6679, 0.0512], ["Si", 0.8336, 0.0004, 0.0512], ["Si", 0.6671, 0.1673, 0.053], ["Si", 0.8338, 0.5011, 0.0525], ["Si", 0.9997, 0.8346, 0.0518], ["Si", 0.0006, 0.3337, 0.052], ["C", 0.1667, 0.5, 0.0649], ["C", 0.3333, 0.8333, 0.0649], ["C", 0.1667, 1.0, 0.0649], ["C", 0.3333, 0.3333, 0.0649], ["C", 0.5, 0.6667, 0.0649], ["C", 0.5, 0.1667, 0.0649], ["C", 0.6667, 0.5, 0.0649], ["C", 0.8333, 0.8333, 0.0649], ["C", 0.6667, 1.0, 0.0649], ["C", 0.8333, 0.3333, 0.0649], ["C", 0.0, 0.6667, 0.0649], ["C", 0.0, 0.1667, 0.0649], ["Si", 0.1667, 0.5, 0.1041], ["Si", 0.3333, 0.8333, 0.1041], ["Si", 0.1667, 1.0, 0.1041], ["Si", 0.3333, 0.3333, 0.1041], ["Si", 0.5, 0.6667, 0.1041], ["Si", 0.5, 0.1667, 0.1041], ["Si", 0.6667, 0.5, 0.1041], ["Si", 0.8333, 0.8333, 0.1041], ["Si", 0.6667, 1.0, 0.1041], ["Si", 0.8333, 0.3333, 0.1041], ["Si", 0.0, 0.6667, 0.1041], ["Si", 0.0, 0.1667, 0.1041], ["C", 0.1667, 0.6667, 0.1171], ["C", 0.3333, 0.0, 0.1171], ["C", 0.1667, 0.1667, 0.1171], ["C", 0.3333, 0.5, 0.1171], ["C", 0.5, 0.8333, 0.1171], ["C", 0.5, 0.3333, 0.1171], ["C", 0.6667, 0.6667, 0.1171], ["C", 0.8333, 0.0, 0.1171], ["C", 0.6667, 0.1667, 0.1171], ["C", 0.8333, 0.5, 0.1171], ["C", 0.0, 0.8333, 0.1171], ["C", 0.0, 0.3333, 0.1171], ["Si", 0.1667, 0.6667, 0.1562], ["Si", 0.3333, 0.0, 0.1562], ["Si", 0.1667, 0.1667, 0.1562], ["Si", 0.3333, 0.5, 0.1562], ["Si", 0.5, 0.8333, 0.1562], ["Si", 0.5, 0.3333, 0.1562], ["Si", 0.6667, 0.6667, 0.1562], ["Si", 0.8333, 0.0, 0.1562], ["Si", 0.6667, 0.1667, 0.1562], ["Si", 0.8333, 0.5, 0.1562], ["Si", 0.0, 0.8333, 0.1562], ["Si", 0.0, 0.3333, 0.1562], ["C", 1.0, 0.5, 0.169], ["C", 0.1667, 0.8333, 0.169], ["C", 0.0, 0.0, 0.169], ["C", 0.1667, 0.3333, 0.169], ["C", 0.3333, 0.6667, 0.169], ["C", 0.3333, 0.1667, 0.169], ["C", 0.5, 0.5, 0.169], ["C", 0.6667, 0.8333, 0.169], ["C", 0.5, 1.0, 0.169], ["C", 0.6667, 0.3333, 0.169], ["C", 0.8333, 0.6667, 0.169], ["C", 0.8333, 0.1667, 0.169], ["Si", 1.0, 0.5, 0.2082], ["Si", 0.1667, 0.8333, 0.2082], ["Si", 0.0, 0.0, 0.2082], ["Si", 0.1667, 0.3333, 0.2082], ["Si", 0.3333, 0.6667, 0.2082], ["Si", 0.3333, 0.1667, 0.2082], ["Si", 0.5, 0.5, 0.2082], ["Si", 0.6667, 0.8333, 0.2082], ["Si", 0.5, 1.0, 0.2082], ["Si", 0.6667, 0.3333, 0.2082], ["Si", 0.8333, 0.6667, 0.2082], ["Si", 0.8333, 0.1667, 0.2082], ["C", 0.1667, 0.6667, 0.2212], ["C", 0.3333, 0.0, 0.2212], ["C", 0.1667, 0.1667, 0.2212], ["C", 0.3333, 0.5, 0.2212], ["C", 0.5, 0.8333, 0.2212], ["C", 0.5, 0.3333, 0.2212], ["C", 0.6667, 0.6667, 0.2212], ["C", 0.8333, 0.0, 0.2212], ["C", 0.6667, 0.1667, 0.2212], ["C", 0.8333, 0.5, 0.2212], ["C", 0.0, 0.8333, 0.2212], ["C", 0.0, 0.3333, 0.2212], ["H", 0.1667, 0.6667, 0.2434], ["H", 0.3333, 0.0, 0.2434], ["H", 0.1667, 0.1667, 0.2434], ["H", 0.3333, 0.5, 0.2434], ["H", 0.5, 0.8333, 0.2434], ["H", 0.5, 0.3333, 0.2434], ["H", 0.6667, 0.6667, 0.2434], ["H", 0.8333, 0.0, 0.2434], ["H", 0.6667, 0.1667, 0.2434], ["H", 0.8333, 0.5, 0.2434], ["H", 0.0, 0.8333, 0.2434], ["H", 0.0, 0.3333, 0.2434], ["O", 0.319, 0.8691, 0.7283], ["O", 0.3942, 0.0334, 0.8756], ["Si", 0.4159, 0.7961, 0.7395], ["Sr", 0.6925, 0.1375, 0.6356], ["O", 0.1617, 0.0741, 0.7536], ["Si", 0.3753, 0.9531, 0.8458], ["O", 0.3489, 0.1575, 0.963], ["Sr", 0.3889, 0.1367, 0.7055], ["O", 0.0956, 0.3816, 0.7803], ["O", 0.2848, 0.4918, 0.8591], ["Sr", 0.1512, 0.1994, 0.7954], ["Sr", 0.1039, 0.612, 0.7643], ["O", 0.5075, 0.2453, 0.7515], ["O", 0.8524, 0.1641, 0.5983], ["O", 0.4959, 0.8473, 0.9152], ["O", 0.0055, 0.5182, 0.9669], ["O", 0.0144, 0.1974, 0.6437], ["O", 0.3121, 0.1609, 0.6009], ["O", 0.8204, 0.6798, 0.6008], ["Sr", 0.6999, 0.9763, 0.8093], ["O", 0.9177, 0.8342, 0.7336], ["O", 0.7625, 0.3689, 0.8616], ["O", 0.9894, 0.2371, 0.8262], ["O", 0.4091, 0.08, 0.8217], ["O", 0.216, 0.8074, 0.8409], ["Si", 0.5047, 0.4737, 0.6897], ["O", 0.8475, 0.6547, 0.8629], ["Si", 0.0144, 0.9187, 0.7607], ["Sr", 0.3681, 0.242, 0.8601], ["Sr", 0.8845, 0.818, 0.9252], ["O", 0.2931, 0.3364, 0.9021], ["O", 0.6291, 0.1864, 0.9239], ["O", 0.4845, 0.4932, 0.6011], ["Si", 0.1967, 0.3899, 0.8853], ["O", 0.6404, 0.5399, 0.7775], ["O", 0.9391, 0.8014, 0.6644], ["O", 0.6277, 0.702, 0.9183], ["Sr", 0.3692, 0.8506, 0.6392], ["Sr", 0.6863, 0.7653, 0.7561], ["Sr", 0.0065, 0.1968, 0.934], ["O", 0.9761, 0.5341, 0.7231], ["Sr", 0.3847, 0.413, 0.749], ["Sr", 0.73, 0.8305, 0.6875], ["O", 0.364, 0.0601, 0.6592], ["Si", 0.6342, 0.8506, 0.9298], ["Si", 0.0119, 0.6609, 0.9537], ["O", 0.0211, 0.4888, 0.6013], ["O", 0.6749, 0.3293, 0.6032], ["Sr", 0.5629, 0.6889, 0.871], ["Sr", 0.9955, 0.8221, 0.8265], ["Si", 0.7128, 0.4884, 0.8612], ["Sr", 0.3426, 0.5557, 0.9382], ["Sr", 0.145, 0.4757, 0.7008], ["Sr", 0.5147, 0.3588, 0.931], ["Sr", 0.664, 0.0898, 0.8827], ["Sr", 0.6385, 0.7263, 0.6224], ["Si", 0.9855, 0.1278, 0.8509], ["O", 0.1577, 0.8264, 0.6034], ["Sr", 0.1367, 0.9967, 0.6368], ["O", 0.6544, 0.8448, 0.9637], ["Si", 0.6668, 0.1831, 0.9554], ["O", 0.5808, 0.3723, 0.6854], ["O", 0.533, 0.0318, 0.9683], ["O", 0.8074, 0.2451, 0.7932], ["Sr", 0.3398, 0.0011, 0.7721], ["O", 0.5926, 0.5819, 0.7161], ["O", 0.5183, 0.0031, 0.6009], ["O", 0.9888, 0.0218, 0.5994], ["O", 0.0259, 0.6876, 0.9211], ["O", 0.391, 0.4131, 0.8031], ["O", 0.9928, 0.9967, 0.9632], ["Si", 0.5605, 0.5376, 0.8065], ["O", 0.8629, 0.6616, 0.9653], ["O", 0.5807, 0.4575, 0.8816], ["O", 0.1592, 0.6248, 0.6633], ["O", 0.1427, 0.3054, 0.5971], ["O", 0.4304, 0.8234, 0.774], ["O", 0.781, 0.9862, 0.917], ["O", 0.6306, 0.4763, 0.83], ["O", 0.105, 0.0837, 0.8415], ["O", 0.5151, 0.5604, 0.6615], ["O", 0.6725, 0.3279, 0.9684], ["O", 0.6308, 0.9068, 0.6511], ["Sr", 0.3121, 0.6434, 0.8186], ["O", 0.0197, 0.5073, 0.8165], ["Sr", 0.3444, 0.9365, 0.9331], ["Sr", 0.9543, 0.62, 0.6325], ["O", 0.8222, 0.9959, 0.853], ["O", 0.3325, 0.7142, 0.9679], ["O", 0.3358, 0.3647, 0.6994], ["O", 0.8149, 0.1847, 0.9661], ["O", 0.5832, 0.6949, 0.8149], ["Sr", 0.0298, 0.5718, 0.8738], ["Si", 0.9721, 0.3484, 0.804], ["Si", 0.9984, 0.172, 0.6116], ["O", 0.144, 0.8126, 0.9673], ["O", 0.5004, 0.5021, 0.9657], ["O", 0.3631, 0.6808, 0.6011], ["O", 0.0423, 0.232, 0.878], ["O", 0.1332, 0.4663, 0.9049], ["Sr", 0.6206, 0.2937, 0.7981], ["O", 0.316, 0.6173, 0.7367], ["Sr", 0.2279, 0.4885, 0.6319], ["O", 0.0728, 0.8217, 0.7773], ["Sr", 0.0723, 0.766, 0.7002], ["Sr", 0.7249, 0.4534, 0.7301], ["Sr", 0.4888, 0.3169, 0.633], ["O", 0.4982, 0.9014, 0.8429], ["O", 0.5756, 0.8605, 0.7262], ["O", 0.9115, 0.9445, 0.7835], ["O", 0.1712, 0.352, 0.9659]]}, "structure_after_r2scan": {"lattice_angstrom": [[9.228, 5.328, 0.0], [-9.228, 5.328, 0.0], [0.0, 0.0, 48.375]], "sites_fractional": [["Si", 0.006, 0.4974, 0.5679], ["Si", 0.1652, 0.8284, 0.5695], ["Si", 0.9991, 0.9988, 0.5651], ["Si", 0.1623, 0.327, 0.5634], ["Si", 0.3358, 0.6664, 0.5676], ["Si", 0.327, 0.1595, 0.5682], ["Si", 0.4895, 0.4885, 0.5682], ["Si", 0.6636, 0.8315, 0.5574], ["Si", 0.5007, 0.002, 0.5683], ["Si", 0.6694, 0.3339, 0.57], ["Si", 0.8325, 0.6675, 0.5679], ["Si", 0.8314, 0.1673, 0.5639], ["C", 0.1691, 0.6662, 0.5543], ["C", 0.3315, 0.9957, 0.5549], ["C", 0.1646, 0.1625, 0.5522], ["C", 0.3299, 0.4968, 0.5537], ["C", 0.4986, 0.8344, 0.5531], ["C", 0.499, 0.3285, 0.5552], ["C", 0.6609, 0.6613, 0.5542], ["C", 0.8323, 0.9988, 0.5523], ["C", 0.6658, 0.1675, 0.5541], ["C", 0.8355, 0.5004, 0.5555], ["C", 0.9997, 0.8326, 0.5545], ["C", 0.998, 0.3305, 0.5519], ["Si", 0.167, 0.6667, 0.5153], ["Si", 0.3329, 0.9992, 0.5156], ["Si", 0.1671, 0.1654, 0.514], ["Si", 0.3322, 0.4991, 0.5147], ["Si", 0.4984, 0.8337, 0.5137], ["Si", 0.4997, 0.3318, 0.5157], ["Si", 0.6653, 0.6644, 0.514], ["Si", 0.8339, 0.0005, 0.5129], ["Si", 0.666, 0.1679, 0.5149], ["Si", 0.8341, 0.5, 0.5158], ["Si", 0.0013, 0.8332, 0.5151], ["Si", 0.9994, 0.3339, 0.5138], ["C", 0.1667, 0.5, 0.5016], ["C", 0.3333, 0.8333, 0.5016], ["C", 0.1667, 1.0, 0.5016], ["C", 0.3333, 0.3333, 0.5016], ["C", 0.5, 0.6667, 0.5016], ["C", 0.5, 0.1667, 0.5016], ["C", 0.6667, 0.5, 0.5016], ["C", 0.8333, 0.8333, 0.5016], ["C", 0.6667, 1.0, 0.5016], ["C", 0.8333, 0.3333, 0.5016], ["C", 0.0, 0.6667, 0.5016], ["C", 0.0, 0.1667, 0.5016], ["Si", 0.1667, 0.5, 0.4624], ["Si", 0.3333, 0.8333, 0.4624], ["Si", 0.1667, 1.0, 0.4624], ["Si", 0.3333, 0.3333, 0.4624], ["Si", 0.5, 0.6667, 0.4624], ["Si", 0.5, 0.1667, 0.4624], ["Si", 0.6667, 0.5, 0.4624], ["Si", 0.8333, 0.8333, 0.4624], ["Si", 0.6667, 1.0, 0.4624], ["Si", 0.8333, 0.3333, 0.4624], ["Si", 0.0, 0.6667, 0.4624], ["Si", 0.0, 0.1667, 0.4624], ["C", 0.1667, 0.6667, 0.4494], ["C", 0.3333, 0.0, 0.4494], ["C", 0.1667, 0.1667, 0.4494], ["C", 0.3333, 0.5, 0.4494], ["C", 0.5, 0.8333, 0.4494], ["C", 0.5, 0.3333, 0.4494], ["C", 0.6667, 0.6667, 0.4494], ["C", 0.8333, 0.0, 0.4494], ["C", 0.6667, 0.1667, 0.4494], ["C", 0.8333, 0.5, 0.4494], ["C", 0.0, 0.8333, 0.4494], ["C", 0.0, 0.3333, 0.4494], ["Si", 0.1667, 0.6667, 0.4103], ["Si", 0.3333, 0.0, 0.4103], ["Si", 0.1667, 0.1667, 0.4103], ["Si", 0.3333, 0.5, 0.4103], ["Si", 0.5, 0.8333, 0.4103], ["Si", 0.5, 0.3333, 0.4103], ["Si", 0.6667, 0.6667, 0.4103], ["Si", 0.8333, 0.0, 0.4103], ["Si", 0.6667, 0.1667, 0.4103], ["Si", 0.8333, 0.5, 0.4103], ["Si", 0.0, 0.8333, 0.4103], ["Si", 0.0, 0.3333, 0.4103], ["C", 1.0, 0.5, 0.3975], ["C", 0.1667, 0.8333, 0.3975], ["C", 0.0, 0.0, 0.3975], ["C", 0.1667, 0.3333, 0.3975], ["C", 0.3333, 0.6667, 0.3975], ["C", 0.3333, 0.1667, 0.3975], ["C", 0.5, 0.5, 0.3975], ["C", 0.6667, 0.8333, 0.3975], ["C", 0.5, 1.0, 0.3975], ["C", 0.6667, 0.3333, 0.3975], ["C", 0.8333, 0.6667, 0.3975], ["C", 0.8333, 0.1667, 0.3975], ["Si", 1.0, 0.5, 0.3583], ["Si", 0.1667, 0.8333, 0.3583], ["Si", 0.0, 0.0, 0.3583], ["Si", 0.1667, 0.3333, 0.3583], ["Si", 0.3333, 0.6667, 0.3583], ["Si", 0.3333, 0.1667, 0.3583], ["Si", 0.5, 0.5, 0.3583], ["Si", 0.6667, 0.8333, 0.3583], ["Si", 0.5, 1.0, 0.3583], ["Si", 0.6667, 0.3333, 0.3583], ["Si", 0.8333, 0.6667, 0.3583], ["Si", 0.8333, 0.1667, 0.3583], ["C", 0.1667, 0.6667, 0.3453], ["C", 0.3333, 0.0, 0.3453], ["C", 0.1667, 0.1667, 0.3453], ["C", 0.3333, 0.5, 0.3453], ["C", 0.5, 0.8333, 0.3453], ["C", 0.5, 0.3333, 0.3453], ["C", 0.6667, 0.6667, 0.3453], ["C", 0.8333, 0.0, 0.3453], ["C", 0.6667, 0.1667, 0.3453], ["C", 0.8333, 0.5, 0.3453], ["C", 0.0, 0.8333, 0.3453], ["C", 0.0, 0.3333, 0.3453], ["H", 0.1667, 0.6667, 0.3231], ["H", 0.3333, 0.0, 0.3231], ["H", 0.1667, 0.1667, 0.3231], ["H", 0.3333, 0.5, 0.3231], ["H", 0.5, 0.8333, 0.3231], ["H", 0.5, 0.3333, 0.3231], ["H", 0.6667, 0.6667, 0.3231], ["H", 0.8333, 0.0, 0.3231], ["H", 0.6667, 0.1667, 0.3231], ["H", 0.8333, 0.5, 0.3231], ["H", 0.0, 0.8333, 0.3231], ["H", 0.0, 0.3333, 0.3231], ["Si", 0.0018, 0.4996, 0.0017], ["Si", 0.1641, 0.8311, 0.0016], ["Si", 0.002, 0.0037, 0.9976], ["Si", 0.1719, 0.3384, 0.999], ["Si", 0.3331, 0.6752, 0.9998], ["Si", 0.3351, 0.1646, 0.9966], ["Si", 0.4997, 0.5005, 0.9988], ["Si", 0.6654, 0.8348, 0.998], ["Si", 0.504, 0.002, 0.0024], ["Si", 0.6667, 0.335, 0.0025], ["Si", 0.8365, 0.667, 0.0002], ["Si", 0.8335, 0.1695, 0.0013], ["C", 0.1649, 0.6666, 0.0143], ["C", 0.3333, 0.9983, 0.0122], ["C", 0.1697, 0.1683, 0.0113], ["C", 0.3359, 0.5061, 0.0124], ["C", 0.5035, 0.8357, 0.0133], ["C", 0.4987, 0.333, 0.0125], ["C", 0.6695, 0.6693, 0.0112], ["C", 0.8332, 0.0011, 0.0115], ["C", 0.6685, 0.1693, 0.0148], ["C", 0.8345, 0.501, 0.0136], ["C", 0.9997, 0.8362, 0.0128], ["C", 0.0015, 0.3335, 0.0129], ["Si", 0.1665, 0.6664, 0.0526], ["Si", 0.3328, 0.9998, 0.0518], ["Si", 0.1677, 0.1669, 0.0509], ["Si", 0.3338, 0.501, 0.0514], ["Si", 0.5009, 0.8332, 0.0521], ["Si", 0.4985, 0.3328, 0.0516], ["Si", 0.6672, 0.6674, 0.0513], ["Si", 0.8332, 0.9999, 0.0513], ["Si", 0.667, 0.1669, 0.053], ["Si", 0.8334, 0.5004, 0.0525], ["Si", 0.9997, 0.8342, 0.0519], ["Si", 0.0005, 0.3332, 0.0521], ["C", 0.1667, 0.5, 0.0649], ["C", 0.3333, 0.8333, 0.0649], ["C", 0.1667, 1.0, 0.0649], ["C", 0.3333, 0.3333, 0.0649], ["C", 0.5, 0.6667, 0.0649], ["C", 0.5, 0.1667, 0.0649], ["C", 0.6667, 0.5, 0.0649], ["C", 0.8333, 0.8333, 0.0649], ["C", 0.6667, 1.0, 0.0649], ["C", 0.8333, 0.3333, 0.0649], ["C", 0.0, 0.6667, 0.0649], ["C", 0.0, 0.1667, 0.0649], ["Si", 0.1667, 0.5, 0.1041], ["Si", 0.3333, 0.8333, 0.1041], ["Si", 0.1667, 1.0, 0.1041], ["Si", 0.3333, 0.3333, 0.1041], ["Si", 0.5, 0.6667, 0.1041], ["Si", 0.5, 0.1667, 0.1041], ["Si", 0.6667, 0.5, 0.1041], ["Si", 0.8333, 0.8333, 0.1041], ["Si", 0.6667, 1.0, 0.1041], ["Si", 0.8333, 0.3333, 0.1041], ["Si", 0.0, 0.6667, 0.1041], ["Si", 0.0, 0.1667, 0.1041], ["C", 0.1667, 0.6667, 0.1171], ["C", 0.3333, 0.0, 0.1171], ["C", 0.1667, 0.1667, 0.1171], ["C", 0.3333, 0.5, 0.1171], ["C", 0.5, 0.8333, 0.1171], ["C", 0.5, 0.3333, 0.1171], ["C", 0.6667, 0.6667, 0.1171], ["C", 0.8333, 0.0, 0.1171], ["C", 0.6667, 0.1667, 0.1171], ["C", 0.8333, 0.5, 0.1171], ["C", 0.0, 0.8333, 0.1171], ["C", 0.0, 0.3333, 0.1171], ["Si", 0.1667, 0.6667, 0.1562], ["Si", 0.3333, 0.0, 0.1562], ["Si", 0.1667, 0.1667, 0.1562], ["Si", 0.3333, 0.5, 0.1562], ["Si", 0.5, 0.8333, 0.1562], ["Si", 0.5, 0.3333, 0.1562], ["Si", 0.6667, 0.6667, 0.1562], ["Si", 0.8333, 0.0, 0.1562], ["Si", 0.6667, 0.1667, 0.1562], ["Si", 0.8333, 0.5, 0.1562], ["Si", 0.0, 0.8333, 0.1562], ["Si", 0.0, 0.3333, 0.1562], ["C", 1.0, 0.5, 0.169], ["C", 0.1667, 0.8333, 0.169], ["C", 0.0, 0.0, 0.169], ["C", 0.1667, 0.3333, 0.169], ["C", 0.3333, 0.6667, 0.169], ["C", 0.3333, 0.1667, 0.169], ["C", 0.5, 0.5, 0.169], ["C", 0.6667, 0.8333, 0.169], ["C", 0.5, 1.0, 0.169], ["C", 0.6667, 0.3333, 0.169], ["C", 0.8333, 0.6667, 0.169], ["C", 0.8333, 0.1667, 0.169], ["Si", 1.0, 0.5, 0.2082], ["Si", 0.1667, 0.8333, 0.2082], ["Si", 0.0, 0.0, 0.2082], ["Si", 0.1667, 0.3333, 0.2082], ["Si", 0.3333, 0.6667, 0.2082], ["Si", 0.3333, 0.1667, 0.2082], ["Si", 0.5, 0.5, 0.2082], ["Si", 0.6667, 0.8333, 0.2082], ["Si", 0.5, 1.0, 0.2082], ["Si", 0.6667, 0.3333, 0.2082], ["Si", 0.8333, 0.6667, 0.2082], ["Si", 0.8333, 0.1667, 0.2082], ["C", 0.1667, 0.6667, 0.2212], ["C", 0.3333, 0.0, 0.2212], ["C", 0.1667, 0.1667, 0.2212], ["C", 0.3333, 0.5, 0.2212], ["C", 0.5, 0.8333, 0.2212], ["C", 0.5, 0.3333, 0.2212], ["C", 0.6667, 0.6667, 0.2212], ["C", 0.8333, 0.0, 0.2212], ["C", 0.6667, 0.1667, 0.2212], ["C", 0.8333, 0.5, 0.2212], ["C", 0.0, 0.8333, 0.2212], ["C", 0.0, 0.3333, 0.2212], ["H", 0.1667, 0.6667, 0.2434], ["H", 0.3333, 0.0, 0.2434], ["H", 0.1667, 0.1667, 0.2434], ["H", 0.3333, 0.5, 0.2434], ["H", 0.5, 0.8333, 0.2434], ["H", 0.5, 0.3333, 0.2434], ["H", 0.6667, 0.6667, 0.2434], ["H", 0.8333, 0.0, 0.2434], ["H", 0.6667, 0.1667, 0.2434], ["H", 0.8333, 0.5, 0.2434], ["H", 0.0, 0.8333, 0.2434], ["H", 0.0, 0.3333, 0.2434], ["O", 0.3113, 0.8337, 0.7252], ["O", 0.3941, 0.0052, 0.874], ["Si", 0.3917, 0.7437, 0.7356], ["Sr", 0.6888, 0.1203, 0.6362], ["O", 0.1604, 0.0307, 0.7519], ["Si", 0.3679, 0.9257, 0.8437], ["O", 0.3467, 0.1511, 0.9635], ["Sr", 0.3638, 0.1029, 0.7062], ["O", 0.091, 0.3131, 0.7742], ["O", 0.3108, 0.4618, 0.8587], ["Sr", 0.1728, 0.1538, 0.7961], ["Sr", 0.0906, 0.5644, 0.7612], ["O", 0.5029, 0.1961, 0.7524], ["O", 0.8487, 0.1616, 0.5983], ["O", 0.4995, 0.8323, 0.9156], ["O", 0.0031, 0.5119, 0.9671], ["O", 0.0023, 0.1945, 0.6441], ["O", 0.3013, 0.1472, 0.6009], ["O", 0.8202, 0.6809, 0.6007], ["Sr", 0.7198, 0.9498, 0.8095], ["O", 0.9081, 0.7941, 0.7332], ["O", 0.7605, 0.3329, 0.8589], ["O", 0.9915, 0.1862, 0.822], ["O", 0.3769, 0.0457, 0.8201], ["O", 0.2123, 0.7716, 0.8417], ["Si", 0.4865, 0.4384, 0.6902], ["O", 0.832, 0.6152, 0.858], ["Si", 0.0122, 0.878, 0.7593], ["Sr", 0.3654, 0.2127, 0.8618], ["Sr", 0.9038, 0.8306, 0.9275], ["O", 0.2831, 0.3041, 0.9035], ["O", 0.6345, 0.1771, 0.9233], ["O", 0.4772, 0.4827, 0.6015], ["Si", 0.2053, 0.3694, 0.884], ["O", 0.6565, 0.5036, 0.7794], ["O", 0.9173, 0.7686, 0.664], ["O", 0.645, 0.6977, 0.9178], ["Sr", 0.3542, 0.8389, 0.6378], ["Sr", 0.6808, 0.7211, 0.7562], ["Sr", 0.0092, 0.1972, 0.9342], ["O", 0.9524, 0.4856, 0.7201], ["Sr", 0.333, 0.3871, 0.7469], ["Sr", 0.7069, 0.789, 0.6871], ["O", 0.3329, 0.0306, 0.6598], ["Si", 0.6413, 0.8408, 0.9296], ["Si", 0.0087, 0.6534, 0.954], ["O", 0.0261, 0.4854, 0.6006], ["O", 0.6771, 0.3311, 0.6038], ["Sr", 0.5937, 0.6594, 0.8698], ["Sr", 0.9973, 0.7879, 0.8239], ["Si", 0.7033, 0.4459, 0.8594], ["Sr", 0.3465, 0.55, 0.9378], ["Sr", 0.103, 0.4191, 0.6946], ["Sr", 0.5135, 0.3472, 0.9325], ["Sr", 0.6589, 0.0656, 0.8822], ["Sr", 0.6322, 0.7109, 0.6224], ["Si", 0.9879, 0.0984, 0.8506], ["O", 0.152, 0.8157, 0.6031], ["Sr", 0.1123, 0.9681, 0.6362], ["O", 0.6563, 0.8358, 0.9637], ["Si", 0.6684, 0.1762, 0.9551], ["O", 0.562, 0.3372, 0.6852], ["O", 0.5337, 0.027, 0.9683], ["O", 0.8089, 0.2056, 0.791], ["Sr", 0.338, 0.9533, 0.7702], ["O", 0.5677, 0.5367, 0.7179], ["O", 0.5133, 0.0017, 0.6013], ["O", 0.9829, 0.0189, 0.5996], ["O", 0.0236, 0.676, 0.9212], ["O", 0.3886, 0.4019, 0.7983], ["O", 0.9949, 0.0011, 0.9641], ["Si", 0.5595, 0.503, 0.8054], ["O", 0.8624, 0.6582, 0.9655], ["O", 0.5872, 0.423, 0.8831], ["O", 0.1382, 0.5997, 0.6618], ["O", 0.1391, 0.2997, 0.5974], ["O", 0.3835, 0.743, 0.7707], ["O", 0.7859, 0.9819, 0.9176], ["O", 0.5953, 0.4187, 0.831], ["O", 0.1029, 0.0448, 0.844], ["O", 0.5073, 0.5376, 0.663], ["O", 0.6725, 0.3205, 0.9682], ["O", 0.6199, 0.888, 0.6516], ["Sr", 0.3183, 0.6139, 0.8181], ["O", 0.0394, 0.4611, 0.8108], ["Sr", 0.3455, 0.9157, 0.934], ["Sr", 0.9308, 0.5891, 0.6308], ["O", 0.8231, 0.9701, 0.8547], ["O", 0.3307, 0.7069, 0.9673], ["O", 0.3151, 0.3277, 0.698], ["O", 0.8163, 0.18, 0.9663], ["O", 0.5964, 0.6656, 0.8143], ["Sr", 0.0265, 0.5567, 0.8757], ["Si", 0.9794, 0.2984, 0.799], ["Si", 0.9937, 0.1694, 0.6117], ["O", 0.1406, 0.8067, 0.967], ["O", 0.5002, 0.4979, 0.9658], ["O", 0.366, 0.6802, 0.6006], ["O", 0.0469, 0.2202, 0.875], ["O", 0.1467, 0.457, 0.902], ["Sr", 0.6183, 0.253, 0.7975], ["O", 0.2828, 0.5704, 0.7285], ["Sr", 0.2332, 0.4873, 0.6302], ["O", 0.0699, 0.7784, 0.7753], ["Sr", 0.0573, 0.7247, 0.6979], ["Sr", 0.7026, 0.4072, 0.7302], ["Sr", 0.4757, 0.2952, 0.6327], ["O", 0.5004, 0.8911, 0.8372], ["O", 0.559, 0.8085, 0.7267], ["O", 0.9172, 0.906, 0.7836], ["O", 0.1715, 0.3511, 0.966]]}, "definitions": "The barrier for holes is the channel's valence edge less the insulator's, and that for electrons is the insulator's conduction edge less the channel's. By our own rule, the glass's valence edge passes over one filled level for every 20 anions, which in oxides usually puts it 0.2 to 0.7 eV under the highest, and with nitrogen can put it further. Its conduction edge passes over up to as many empty levels that are spread over fewer than ten atoms.", "run_times": ["r²SCAN and HSE06 on the channel's crystal (8 atoms): 8 s on 16 vCPUs (Intel Xeon).", "melt, quench and vibrations of the glass with PET-MAD, 6 runs (106 atoms): 1,825 to 1,887 s each on 4 vCPUs (AMD EPYC).", "r²SCAN relaxation of the glass in the DFT code, 6 runs (106 atoms): 138 to 912 s each on 16 vCPUs (AMD EPYC, Intel Xeon).", "levels of the glass in the DFT code, once with HSE06 and twice with dielectric-dependent PBE0, 6 runs (106 atoms): 237 to 476 s each on 16 vCPUs (AMD EPYC, Intel Xeon).", "melt and quench of the insulator on the channel with PET-MAD, 10 runs (279 atoms): 825 to 1,529 s each on 16 vCPUs (AMD EPYC, Intel Xeon).", "r²SCAN relaxation of the stack in the DFT code, 10 runs (375 atoms): 237 to 574 s each on 16 vCPUs (Intel Xeon)."]}